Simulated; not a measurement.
{"formula": "La2IrAu3Ge4", "space_group": "P4mm", "property": "relaxed structure and formation energy", "method": {"name": "r²SCAN", "program": "our DFT code", "known_error": "On alloys and other crystals with few anions or none in our tests, it missed measured formation enthalpies by 0.05 eV per atom and volumes by 1.5% on average. Its competing phases and elements may have used any of our builds. Put on one zero, their energies agreed within 0.13 meV per atom in nine of ten, but about one magnetic run in fifty ended in another state."}, "notes": ["A learned potential took the relaxation's first steps, and DFT finished it. No distortion of lower symmetry was looked for, except any that an order of spins or orbitals brings, so the crystal may be unstable against one.", "The values with spin–orbit coupling rest on a further run, with no atom moved. All the others leave it out. In our tests on six compounds, our DFT code and VASP differed by 0.01 eV per atom on average in the coupling's effect on the formation energy.", "The hull is built from a list of measured and predicted phases of these elements, in the same method. Most of those were relaxed by a learned potential and then loosely by DFT, which in a few left the potential's cell as it was.", "In our tests the cohesive energies of 22 transition metals missed by 0.4 eV per atom on average, and a compound carries its elements' errors in proportion.", "The states at the Fermi level are averaged over about 0.1 eV.", "A label such as La1 counts that element's sites, in the structure's order.", "The formation energy is relative to double hcp La, fcc Ir, fcc Au and diamond Ge.", "Our list of phases has no other structure of this formula, so none was compared."], "values": {"formation_energy_eV_per_atom": -0.736, "energy_above_hull_meV_per_atom": 0, "cohesive_energy_eV_per_atom": 4.81, "band_gap_eV": 0.0, "states_at_fermi_level_per_eV_per_atom": 0.33, "unenhanced_sommerfeld_coefficient_mJ_per_K2_per_mol_of_atoms": 0.78, "density_g_per_cm3": 10.99, "volume_Å3_per_atom": 20.42, "magnetic_order": "none", "formation_energy_with_spin_orbit_eV_per_atom": -0.747, "band_gap_with_spin_orbit_eV": 0.0, "states_at_fermi_level_with_spin_orbit_per_eV_per_atom": 0.34, "dimensions_of_bonding": 3, "is_polar": true, "nearest_neighbours_Å": {"Ir–Ge": 2.42, "Au–Ge": 2.5, "La–Ge": 3.32, "La–Au": 3.38}, "neighbours": {"La1": "8 Au (4 at 3.38 and 4 at 3.48 Å), 8 Ge (4 at 3.40 and 4 at 3.41 Å) and 1 Ir at 3.65 Å", "La2": "8 Ge at 3.32 Å, 4 Au at 3.39 Å and 4 Ir at 3.44 Å [1 more Ge at 3.93 Å]", "Ir": "5 Ge (1 at 2.42 and 4 at 2.48 Å) and 5 La (4 at 3.44 and 1 at 3.65 Å)", "Au1": "5 Ge (1 at 2.50 and 4 at 2.62 Å) and 4 La at 3.38 Å", "Au2": "4 Ge (2 at 2.62 and 2 at 2.70 Å), 4 Au at 3.15 Å and 4 La (2 at 3.39 and 2 at 3.48 Å)", "Ge1": "1 Ir at 2.42 Å, 4 Au at 2.70 Å and 4 La at 3.32 Å", "Ge2": "5 Au (1 at 2.50 and 4 at 2.62 Å) and 4 La at 3.41 Å [1 more La at 3.93 Å]", "Ge3": "2 Ir at 2.48 Å, 2 Au at 2.62 Å, 4 Ge at 3.15 Å and 4 La (2 at 3.32 and 2 at 3.40 Å)"}, "shortest_distances_of_other_pairs_Å": {"Ir–Au": 3.99}, "lowest_mixture_of_other_formulas": [{"formula": "LaAu2Ge2", "space_group": "I4/mmm", "share_of_atoms": 0.5, "formation_energy_eV_per_atom": -0.643, "structure_is_by_analogy": true}, {"formula": "LaIrAuGe2", "space_group": "P4/nmm", "share_of_atoms": 0.5, "formation_energy_eV_per_atom": -0.798, "structure_is_from": "OQMD"}], "energy_above_that_mixture_meV_per_atom": -15}, "structure": {"cell": {"a": 4.461, "c": 10.261}, "sites": [["La", "1a", 0, 0, 0], ["La", "1b", 0.5, 0.5, 0.4898], ["Ir", "1a", 0, 0, 0.3552], ["Au", "1b", 0.5, 0.5, 0.117], ["Au", "2c", 0.5, 0, 0.7392], ["Ge", "1a", 0, 0, 0.5909], ["Ge", "1b", 0.5, 0.5, 0.8729], ["Ge", "2c", 0.5, 0, 0.2501]], "relaxed_in": "r²SCAN", "before_relaxation": {"source": "a guess, made by putting other elements into another crystal's structure, and relaxing or resizing it with learned potentials", "space_group": "P4mm", "cell": {"a": 4.457, "c": 10.235}, "sites": [["La", "1a", 0, 0, 0], ["La", "1b", 0.5, 0.5, 0.4907], ["Ir", "1a", 0, 0, 0.3554], ["Au", "1b", 0.5, 0.5, 0.1164], ["Au", "2c", 0.5, 0, 0.7395], ["Ge", "1a", 0, 0, 0.5921], ["Ge", "1b", 0.5, 0.5, 0.8723], ["Ge", "2c", 0.5, 0, 0.25]]}}, "notes_on_the_results": {"notes": ["The relaxed crystal is itself among the listed phases, one built by analogy with a form of La₂IrPd₃Ge₄.", "No lower state came from starting with parallel or opposed spins."]}, "run_times": {"relaxation_and_ground_state": ["The learned potential PET-MAD, first guess at the structure, which DFT may not use (10 atoms): 13 s on 4 vCPUs (AMD EPYC).", "Our DFT code, r²SCAN single point, 8 runs (10 atoms): from 14 s (196 k-points, light settings) to 34 s (432 k-points) on 4 vCPUs (AMD EPYC), summing to 3.0 min.", "Our DFT code, r²SCAN single point, 4 runs (20 atoms, spin-polarised, light settings): from 19 s (98 k-points) to 34 s (96 k-points) on 16 vCPUs (AMD EPYC), summing to 95 s.", "Our DFT code, r²SCAN relaxation (10 atoms, 196 k-points, 4 steps): 9 s on 16 vCPUs (AMD EPYC).", "Our DFT code, r²SCAN single point with band energies (10 atoms, 256 k-points, bands at 115 k-points): 15 s on 16 vCPUs (AMD EPYC).", "Our DFT code, r²SCAN single point with density of states (10 atoms, 147 k-points, 1,176-point k-mesh for the density of states): 12 s on 16 vCPUs (AMD EPYC).", "Our DFT code, r²SCAN+SOC single point with density of states (10 atoms, 147 k-points, 1,176-point k-mesh for the density of states): 37 s on 16 vCPUs (AMD EPYC).", "Together these used 58 vCPU-minutes."]}}